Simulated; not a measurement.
{"formula": "SnSbBS4", "space_group": "P2_1", "property": "surface energy and band edges", "of": {"face": "(1 0 -1)", "termination": "Sn, with S at 0.09 Å beneath it as cut"}, "method": {"name": "r²SCAN+rVV10 on a slab, with HSE06 for the band edges that are marked so", "program": "dft", "known_error": "In our tests on ten faces, ionisation energies were on average 0.4 eV off in HSE06 and 0.8 in r²SCAN, and up to 1.1 and 1.7 too low (MgO), and seven faces' affinities 0.3 and 0.4 eV off on average, and up to 0.9 and 1.2; the surface energy is untested."}, "notes": ["Layers, chains or molecules can stay where the learned potential left them, with forces under the limit, so the outer atoms' moves are unsure.", "The cut breaks only long contacts, 3.4 Sn–S (3.25 Å) per nm², for the two new faces together.", "The slab is bare and stoichiometric. A learned potential (PET-OMat) chose its cut and starting positions, from which r²SCAN+rVV10 relaxed it, with its middle held. A reconstruction may have been missed.", "The values leave out spin–orbit coupling.", "The remaining notes are on the crystal's structure and ground state.", "The gap in r²SCAN+rVV10 is typically 20 to 30% too narrow, by our tests."], "structure": {"cell": {"a": 5.976, "b": 6.22, "c": 9.264, "beta": 108.03}, "sites": [["Sn", "2a", 0.2311, 0, 0.4376], ["Sb", "2a", 0.1975, 0.9277, 0.8389], ["B", "2a", 0.3386, 0.4254, 0.8007], ["S", "2a", 0.0586, 0.4209, 0.8367], ["S", "2a", 0.0884, 0.411, 0.4205], ["S", "2a", 0.4872, 0.1786, 0.7814], ["S", "2a", 0.4945, 0.6712, 0.7931]], "relaxed_in": "r²SCAN+rVV10", "starting_structure": "a guess, made by putting other elements into another crystal's structure, and relaxing or resizing it with learned potentials", "slab": {"atoms": 42, "thickness_A": 16.9, "surface_cell": {"a": 6.22, "b": 9.34, "gamma": 90.0}}}, "values": {"surface_energy_J_per_m2": 0.18, "ionisation_energy_eV": 5.5, "electron_affinity_eV": 3.71, "ionisation_energy_hse06_eV": 5.69, "electron_affinity_hse06_eV": 3.48, "gap_at_face_eV": 1.8, "tensile_surface_stress_averaged_over_directions_N_per_m": -0.1, "outer_atoms_move_out_from_slab_middle_A": {"Sn": -0.05}}, "ground_state": {"method": "r²SCAN+rVV10", "program": "dft", "energy_above_hull_meV_per_atom": 0, "magnetic_order": "none"}, "run_times": {"this_property": ["The learned potential PET-OMat, first guess at the structure, which DFT may not use (14 atoms): 14 s on 4 vCPUs (AMD EPYC).", "The learned potential PET-OMat, screening and relaxations of candidate slabs, 3 runs (at most 128 atoms): from 87 s (1 face) to 7.3 min (14 faces) on 16 vCPUs (AMD EPYC), summing to 10 min.", "r²SCAN+rVV10 relaxation in a fixed cell, 6 runs (cell with vacuum): from 17 s (28 atoms, 9 k-points, 6 steps) to 28 s (42 atoms, 6 k-points, 5 steps) on 16 vCPUs (AMD EPYC), summing to 2.3 min.", "r²SCAN+rVV10 single point, 6 runs (cell with vacuum): from 11 s (28 atoms, 16 k-points) to 24 s (42 atoms, 12 k-points) on 16 vCPUs (AMD EPYC), summing to 98 s.", "r²SCAN+rVV10 single point, 6 runs: from 17 s (14 atoms, 48 k-points) to 26 s (28 atoms, 4 k-points, cell with vacuum) on 4 vCPUs (AMD EPYC), summing to 2.1 min.", "r²SCAN+rVV10 single point with band energies, 3 runs (42 atoms, cell with vacuum): from 38 s (12 k-points, bands at 14 k-points) to 52 s (16 k-points, bands at 22 k-points) on 16 vCPUs (AMD EPYC), summing to 2.2 min.", "r²SCAN+rVV10 single point with band energies, 2 runs (14 atoms, bands at 1 k-point): 13 s (30 k-points) and 13 s (24 k-points) on 4 vCPUs (AMD EPYC).", "HSE06 single point with band energies (14 atoms, 30 k-points, bands at 6 k-points): 26 s on 16 vCPUs (AMD EPYC).", "HSE06 single point, 3 runs (28 atoms, cell with vacuum): from 30 s (4 k-points) to 40 s (6 k-points) on 16 vCPUs (AMD EPYC), summing to 1.8 min.", "Together these used 5.2 vCPU-hours.", "These runs were for 3 cuts of its faces together."]}}